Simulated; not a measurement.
{"formula": "Mg3ZnGa12", "space_group": "P4/mmm", "property": "orbital make-up of the electronic states", "method": {"name": "r²SCAN, with Löwdin's projections of the states", "program": "our DFT code", "known_error": "In our tests on 61 crystals, our DFT code and VASP agreed within 0.05 eV on a centre and 1 point on a share nine times in ten, but another choice of orbitals often changes a share by 10 to 60% of itself, and typically moves a centre by 0.1 eV, or by 0.3 for an early metal's d and 0.7 for a metal's p."}, "notes": ["Our DFT code projects the states on free atoms' orbitals, made orthogonal by Löwdin's method, and our own script averages over energy, so counts and shares are approximate.", "A shell's centre is the mean energy of the middle 80% of its filled states, over all its element's atoms, and its marks are the means around their 10% and 90% points. Its count includes its share of the bonds, so a formally empty shell has one too.", "In our tests against measurement (in arXiv:1505.05245 and arXiv:2007.11150), r²SCAN put the d states of Zn and Cd 1.6 to 3.2 eV too high.", "Energies are from the Fermi level, and states are counted down to −17 eV. A shell may have gaps between its marks, so its centre is a mean and needn't be a level. Weight in a distant band can pull a mark far out, and the centre too.", "Densities of states are of both spins, and are converged to about 5%, except beside narrow peaks and in dips. Those at the Fermi level are averaged over about 0.1 eV, so beside a steep edge they take in its tail.", "The rest of the states lies in shells that aren't named, such as most elements' outer s, or in no orbital, as between the atoms. Most metals' empty p shells aren't projected on, so their neighbours' counts and shares take in part of that weight."], "structure": {"cell": {"a": 4.134, "c": 16.483}, "sites": [["Mg", "1a", 0, 0, 0], ["Mg", "2g", 0, 0, 0.2523], ["Zn", "1b", 0, 0, 0.5], ["Ga", "1c", 0.5, 0.5, 0], ["Ga", "1d", 0.5, 0.5, 0.5], ["Ga", "2h", 0.5, 0.5, 0.2504], ["Ga", "4i", 0, 0.5, 0.1262], ["Ga", "4i", 0, 0.5, 0.3799]], "relaxed_in": "r²SCAN", "starting_structure": "a calculated one from the Alexandria database"}, "values": {"filled_shells": {"Zn 3d": {"electrons_per_atom": 10.0, "centre_eV": -7.79, "lower_mark_eV": -8.0, "upper_mark_eV": -7.4}, "Ga 4s": {"electrons_per_atom": 1.3, "centre_eV": -5.63, "lower_mark_eV": -10.0, "upper_mark_eV": -1.1}, "Ga 4p": {"electrons_per_atom": 2.2, "centre_eV": -4.07, "lower_mark_eV": -8.9, "upper_mark_eV": -0.8}}, "states_at_the_fermi_level_per_eV_per_atom": 0.31, "mean_states_per_eV_per_atom_in_ranges_from_the_fermi_level": {"−1.5 to 0 eV": 0.34, "−0.3 to 0 eV": 0.33, "0 to 0.3 eV": 0.29, "0 to 1.5 eV": 0.36}, "shares_at_the_fermi_level_percent": {"Ga 4p": 63, "Ga 4s": 26, "the rest": 12}, "states_at_the_fermi_level_per_eV_per_atom_of_its_element": {"Zn 3d": 0.01, "Ga 4s": 0.1, "Ga 4p": 0.26}}, "ground_state": {"method": "r²SCAN", "program": "our DFT code", "energy_above_hull_meV_per_atom": 93, "magnetic_order": "none"}, "notes_on_the_results": {"notes": ["Within 1.5 eV of the Fermi level the density of states, per eV and atom and averaged over about 0.1 eV, is highest (0.40) at +0.55 eV. Within 1.5 eV of the Fermi level it is lowest (0.29) at +0.10 eV."]}, "run_times": {"this_property": ["Our DFT code, r²SCAN single point with density of states (16 atoms, 243 k-points, 1,024-point k-mesh for the density of states): 38 s on 16 vCPUs (Intel Xeon)."]}}